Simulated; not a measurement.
{"material": "amorphous SiO₂/largely crystalline HfO₂ with an oxide layer of 50% B and 50% In", "family": "dipole layers between amorphous silica and largely crystalline hafnia", "design": {"dopant": "B", "codopant": "In", "share": 50}, "added_cations_1e14_per_cm2": {"B": 3.63, "In": 3.63}, "method": "Learned potentials made this structure. NEP89 quenched the two films, and PET-MAD relaxed them, and then, with every mass set to 25 u, melted the middle of the stack at 5000 K, held it at 3200 K for 4.5 ps, cooled it to 1400 K in 9 ps and then to 100 K, and relaxed it. r²SCAN at 500 eV (PAW, Γ point, dipole correction) then relaxed it for up to 12 steps, towards 0.12 eV/Å. Atoms tagged 0 stayed where the potentials put them, and those tagged 2 moved as one body. The undoped stacks' and crystalline oxides' values were calculated beforehand in the DFT code, with the same PAW files. A threshold shift is the vacuum step of a blank, which is the same stack with a layer of HfO₂, less this stack's.", "check_against_measurements": "This method missed its check: for six elements, differences between mean shifts were 0.32 V off, where 0.25 was allowed and predicting no change gives 0.44. That supports a large change's direction, and not its size. The other quantities are unchecked. No measured shift was compared for B. No measured shift was compared for In.", "limits": "There is no silicon channel, gate metal or fixed charge, and the layer was put at the interface by hand. The potentials have no explicit long-range electrostatics. PET-MAD's energies favour large dipoles more than r²SCAN's do, so it probably exaggerates differences between layers. The slab's free faces can set its gap. The melt's height is fixed by an assumed volume for each oxide, which the added thickness mostly repeats.", "note": "This is one small glass. Its step scatters from glass to glass by 0.6 to 1.2 V, depending on the layer, so only the mean of many is a prediction. A state's shares are as the DFT code divides it among the atoms, and another division would give other shares.", "zero_of_the_shifts": "The blank only adds HfO₂ to HfO₂, which should shift nothing, yet its vacuum step lies 0.26 ± 0.05 V from that of the stack with no layer, for an unknown cause. So the zero of these shifts is unsure by about that much, and those from the blank were mostly more negative than the measured ones. This layer's mean shift is negative from the blank and positive from the stack with no layer, so the calculation doesn't show which way it moves a threshold.", "threshold_shift_of_all_cells_V": {"mean": -0.071, "standard_error": 0.074, "cells": 126, "mean_from_the_stack_with_no_layer": 0.189}, "r2SCAN": {"vacuum_step_hafnia_less_silica_eV": -2.511, "slab_gap_eV": 3.596, "highest_filled_state_shares": {"O": 0.94, "Si": 0.04, "Hf": 0.01, "B": 0.01, "In": 0.01}, "lowest_empty_state_shares": {"O": 0.52, "Si": 0.01, "Hf": 0.18, "B": 0.01, "In": 0.27}, "threshold_shift_V": 1.484, "largest_force_left_eV_per_angstrom": 0.516, "dopants": {"B": {"effective_coordination_number": 2.71, "oxygen_bond_angstrom": 1.342, "share_of_its_oxygens_on_Si": 0.0, "share_of_its_oxygens_on_Hf": 0.82}, "In": {"effective_coordination_number": 4.84, "oxygen_bond_angstrom": 2.122, "share_of_its_oxygens_on_Si": 0.33, "share_of_its_oxygens_on_Hf": 0.61}}, "Si_O_Si_bridges": 45, "oxygens_on_one_Si": 7, "O_O_bonds": 0}, "structure_from_the_learned_potentials": {"cell_angstrom": [10.5, 10.5, 29.0], "elements": "O Si O Si O O O O O O Si O Si O O O O Si O Si O O O Si O O Si O O O O Si Si Si O O Si O Si O O O O O O O Si Si Si O Si O Si Si O Si O O O O Si O Si Si O O O O O O Si O O Hf O O O O O O O Hf O O Hf O O Hf Hf Hf Hf O O O O O Hf O O O O O Hf O Hf Hf Hf O Hf O Hf Hf O O O Hf O Hf Hf O O O O Hf O O O O O O Hf O O Hf O O Hf O O Hf Hf O O O B O O B O O In B O O O O In O O In O In O B", "tags": "10001100010110110101101110011001111100011100111000100111100001000000010011211212221112221112221121211221212112211211211221221222211222112112221111111111111111111111", "positions_angstrom": [[1.208, 3.837, 9.547], [8.499, 0.38, 6.537], [6.005, 5.307, 8.129], [9.253, 5.872, 7.072], [5.584, 3.446, 12.255], [6.964, 3.606, 10.026], [2.183, 1.842, 8.317], [8.112, 10.235, 7.98], [0.698, 2.908, 6.397], [6.211, 8.809, 9.087], [9.8, 2.844, 7.244], [9.402, 5.644, 10.573], [1.014, 2.232, 9.357], [5.594, 0.103, 7.51], [1.937, 10.22, 12.458], [7.831, 9.602, 12.259], [1.512, 9.627, 7.986], [5.9, 8.074, 10.491], [10.091, 1.973, 8.581], [8.729, 6.992, 9.947], [4.42, 3.988, 9.936], [7.318, 10.379, 5.525], [6.647, 0.625, 10.102], [4.227, 3.096, 11.292], [5.552, 9.331, 11.51], [7.854, 5.862, 6.239], [1.434, 7.113, 6.222], [6.459, 9.964, 18.324], [2.669, 8.43, 9.976], [1.994, 0.681, 5.957], [9.397, 4.352, 7.61], [9.352, 9.197, 11.937], [0.795, 0.746, 12.096], [1.692, 4.509, 10.905], [9.989, 0.093, 11.476], [4.632, 7.063, 10.795], [5.011, 2.874, 6.322], [5.503, 6.865, 6.021], [4.252, 7.87, 6.029], [7.2, 7.051, 10.55], [2.851, 3.835, 11.904], [1.21, 1.719, 10.855], [9.069, 6.907, 8.335], [4.816, 9.271, 5.313], [9.493, 8.24, 10.621], [2.202, 5.934, 10.437], [7.143, 3.176, 11.591], [2.5, 8.381, 8.378], [2.096, 2.129, 6.713], [8.59, 2.023, 6.514], [3.019, 7.212, 11.014], [5.71, 4.23, 5.741], [5.738, 3.947, 9.005], [9.491, 5.049, 12.066], [8.206, 4.137, 12.334], [6.736, 0.255, 11.8], [0.503, 4.289, 12.056], [1.685, 7.072, 7.842], [0.053, 6.23, 6.104], [9.991, 10.393, 6.231], [1.025, 9.971, 6.456], [9.71, 6.057, 13.265], [6.66, 10.376, 8.692], [6.28, 5.552, 6.528], [3.852, 8.416, 7.496], [5.303, 1.534, 5.44], [3.381, 3.003, 6.288], [5.571, 2.79, 7.866], [1.128, 8.597, 5.628], [7.616, 1.712, 11.969], [5.718, 0.02, 5.887], [2.946, 6.941, 5.537], [3.883, 9.06, 14.106], [10.066, 1.736, 19.662], [6.477, 9.303, 21.867], [10.19, 8.632, 13.197], [10.311, 8.51, 18.907], [6.475, 4.056, 21.868], [5.718, 0.686, 13.101], [8.228, 3.73, 23.679], [8.227, 8.982, 23.68], [4.725, 5.171, 22.162], [6.557, 1.948, 17.462], [8.317, 0.685, 16.49], [8.487, 9.491, 18.126], [9.976, 9.305, 21.863], [1.234, 1.288, 23.626], [8.226, 10.419, 22.153], [2.957, 1.707, 19.613], [4.494, 9.323, 18.496], [1.286, 9.722, 18.249], [9.979, 1.33, 21.672], [4.728, 1.288, 23.626], [2.974, 4.058, 21.869], [3.326, 2.203, 13.985], [4.036, 1.566, 11.062], [4.728, 10.418, 22.154], [5.105, 6.328, 17.836], [1.224, 3.728, 23.687], [8.293, 0.286, 19.907], [4.626, 2.665, 19.082], [6.476, 6.581, 21.677], [2.976, 7.834, 23.258], [4.679, 5.256, 20.1], [2.976, 2.581, 23.254], [6.442, 1.284, 19.348], [9.977, 2.584, 23.254], [3.008, 0.344, 18.096], [0.843, 7.072, 13.723], [1.222, 8.981, 23.681], [1.226, 5.169, 22.161], [9.922, 6.579, 19.382], [4.649, 9.053, 16.481], [2.979, 1.334, 21.666], [4.702, 0.249, 20.018], [3.131, 6.417, 19.43], [4.722, 3.728, 23.682], [1.711, 3.231, 13.899], [4.827, 4.279, 17.683], [9.98, 4.053, 21.868], [8.219, 1.291, 23.624], [1.246, 5.882, 20.018], [1.232, 6.541, 23.63], [1.225, 10.421, 22.153], [8.334, 5.231, 20.025], [2.981, 6.584, 21.674], [2.975, 9.309, 21.872], [9.976, 6.58, 21.677], [8.228, 6.54, 23.632], [2.637, 8.207, 18.49], [6.308, 6.522, 19.425], [6.475, 1.331, 21.668], [4.728, 8.978, 23.68], [6.477, 7.832, 23.258], [9.196, 8.674, 16.424], [1.239, 0.208, 20.059], [9.977, 7.836, 23.256], [2.852, 4.973, 17.919], [6.796, 4.543, 18.509], [6.474, 2.583, 23.252], [8.228, 5.17, 22.159], [4.727, 6.538, 23.636], [10.177, 0.589, 18.054], [4.832, 7.898, 19.829], [7.829, 4.15, 19.272], [8.27, 2.867, 19.458], [1.247, 2.736, 19.404], [4.281, 9.06, 15.276], [0.436, 1.648, 13.465], [1.617, 5.165, 14.614], [3.898, 10.47, 12.447], [10.479, 8.622, 16.02], [2.42, 7.333, 12.5], [7.216, 2.279, 15.165], [7.931, 7.66, 18.957], [0.675, 7.51, 15.659], [1.163, 4.86, 16.655], [4.762, 3.778, 15.879], [10.138, 5.544, 17.785], [5.364, 2.493, 14.342], [0.789, 9.803, 16.147], [10.213, 1.124, 15.69], [0.809, 2.885, 15.773], [7.325, 1.666, 16.35]]}, "structure_after_r2SCAN": {"cell_angstrom": [10.5, 10.5, 29.0], "elements": "O Si O Si O O O O O O Si O Si O O O O Si O Si O O O Si O O Si O O O O Si Si Si O O Si O Si O O O O O O O Si Si Si O Si O Si Si O Si O O O O Si O Si Si O O O O O O Si O O Hf O O O O O O O Hf O O Hf O O Hf Hf Hf Hf O O O O O Hf O O O O O Hf O Hf Hf Hf O Hf O Hf Hf O O O Hf O Hf Hf O O O O Hf O O O O O O Hf O O Hf O O Hf O O Hf Hf O O O B O O B O O In B O O O O In O O In O In O B", "tags": "10001100010110110101101110011001111100011100111000100111100001000000010011211212221112221112221121211221212112211211211221221222211222112112221111111111111111111111", "positions_angstrom": [[1.191, 3.878, 9.517], [8.499, 0.38, 6.537], [6.005, 5.307, 8.129], [9.253, 5.872, 7.072], [5.696, 3.543, 12.166], [7.028, 3.656, 9.951], [2.183, 1.842, 8.317], [8.112, 10.235, 7.98], [0.698, 2.908, 6.397], [6.233, 8.817, 9.088], [9.8, 2.844, 7.244], [9.632, 6.017, 10.762], [1.022, 2.261, 9.34], [5.594, 0.103, 7.51], [2.045, 10.342, 12.606], [7.935, 9.708, 12.235], [1.512, 9.627, 7.986], [5.979, 8.098, 10.504], [10.091, 1.973, 8.581], [8.811, 7.161, 9.932], [4.431, 3.991, 9.918], [7.318, 10.379, 5.525], [6.668, 0.659, 10.089], [4.303, 3.126, 11.288], [5.641, 9.353, 11.525], [7.854, 5.862, 6.239], [1.434, 7.113, 6.222], [7.281, 10.729, 18.001], [2.732, 8.471, 9.965], [1.994, 0.681, 5.957], [9.397, 4.352, 7.61], [9.437, 9.317, 11.81], [0.961, 0.895, 12.136], [1.757, 4.573, 10.829], [10.098, 0.267, 11.637], [4.724, 7.075, 10.768], [5.011, 2.874, 6.322], [5.503, 6.865, 6.021], [4.252, 7.87, 6.029], [7.303, 7.12, 10.588], [2.929, 3.904, 11.838], [1.335, 1.774, 10.828], [9.069, 6.907, 8.335], [4.816, 9.271, 5.313], [9.444, 8.592, 10.342], [2.318, 5.972, 10.362], [7.26, 3.281, 11.509], [2.5, 8.381, 8.378], [2.096, 2.129, 6.713], [8.59, 2.023, 6.514], [3.12, 7.241, 10.965], [5.71, 4.23, 5.741], [5.738, 3.947, 9.005], [9.62, 5.207, 12.161], [8.321, 4.272, 12.206], [6.844, 0.348, 11.771], [0.632, 4.445, 12.036], [1.685, 7.072, 7.842], [0.053, 6.23, 6.104], [9.991, 10.393, 6.231], [1.025, 9.971, 6.456], [9.886, 5.958, 13.535], [6.66, 10.376, 8.692], [6.28, 5.552, 6.528], [3.852, 8.416, 7.496], [5.303, 1.534, 5.44], [3.381, 3.003, 6.288], [5.571, 2.79, 7.866], [1.128, 8.597, 5.628], [7.713, 1.816, 11.891], [5.718, 0.02, 5.887], [2.946, 6.941, 5.537], [4.224, 9.043, 14.099], [10.888, 2.401, 19.216], [7.348, 10.071, 21.461], [10.279, 8.476, 12.886], [11.162, 9.133, 18.398], [7.345, 4.824, 21.462], [5.838, 0.768, 13.078], [9.098, 4.498, 23.273], [9.098, 9.75, 23.274], [5.596, 5.939, 21.756], [7.037, 2.832, 17.153], [8.903, 1.58, 16.524], [9.288, 10.219, 17.788], [10.846, 10.072, 21.457], [2.104, 2.056, 23.221], [9.096, 11.187, 21.748], [3.778, 2.422, 19.2], [5.35, 10.047, 18.094], [2.168, 10.371, 17.849], [10.85, 2.098, 21.266], [5.598, 2.056, 23.22], [3.844, 4.825, 21.463], [3.58, 2.51, 13.998], [4.105, 1.593, 11.111], [5.598, 11.186, 21.748], [5.866, 6.906, 17.443], [2.095, 4.496, 23.281], [9.146, 0.999, 19.547], [5.457, 3.405, 18.902], [7.347, 7.348, 21.271], [3.846, 8.602, 22.852], [5.59, 5.98, 19.73], [3.846, 3.349, 22.848], [7.257, 2.026, 19.013], [10.847, 3.352, 22.849], [3.873, 1.052, 17.704], [1.019, 7.154, 13.709], [2.092, 9.749, 23.275], [2.097, 5.937, 21.755], [10.791, 7.238, 18.985], [5.613, 9.705, 16.094], [3.849, 2.102, 21.26], [5.532, 0.971, 19.64], [4.042, 7.063, 18.957], [5.593, 4.496, 23.276], [1.999, 3.562, 13.834], [5.716, 4.806, 17.286], [10.85, 4.821, 21.462], [9.09, 2.059, 23.218], [2.124, 6.592, 19.607], [2.103, 7.309, 23.224], [2.096, 11.188, 21.747], [9.151, 5.95, 19.627], [3.851, 7.352, 21.268], [3.845, 10.077, 21.466], [10.846, 7.348, 21.271], [9.099, 7.308, 23.226], [3.528, 8.886, 18.087], [7.17, 7.185, 18.968], [7.345, 2.099, 21.262], [5.598, 9.746, 23.274], [7.348, 8.6, 22.853], [9.985, 9.786, 15.87], [2.091, 0.962, 19.657], [10.847, 8.604, 22.85], [3.731, 5.459, 17.678], [7.717, 5.274, 18.009], [7.345, 3.351, 22.846], [9.099, 5.938, 21.753], [5.597, 7.306, 23.23], [10.982, 1.143, 17.702], [5.746, 8.595, 19.35], [8.717, 4.874, 18.814], [9.127, 3.582, 19.025], [2.043, 3.425, 18.774], [4.933, 9.352, 15.07], [0.681, 1.929, 13.43], [2.02, 5.441, 14.604], [4.022, 10.454, 12.43], [11.286, 9.334, 15.667], [2.554, 7.406, 12.448], [7.572, 2.526, 14.821], [8.769, 8.356, 18.483], [1.164, 8.078, 15.435], [1.932, 4.948, 16.724], [5.292, 4.257, 15.554], [10.897, 6.019, 17.53], [5.624, 2.671, 14.217], [1.745, 10.354, 15.833], [10.681, 1.447, 15.437], [1.269, 3.197, 15.737], [7.811, 2.327, 16.106]]}, "run_times": ["melt and quench of 2 cells with the learned potential PET-MAD, 64 runs (164 atoms): 2,041 to 6,182 s each on 4 vCPUs (AMD EPYC, Intel Xeon).", "r²SCAN relaxation, 128 runs (164 atoms): 115 to 1,090 s each on 16 vCPUs (AMD EPYC, Intel Xeon).", "HSE06 single point, 4 runs (164 atoms): 442 to 849 s each on 16 vCPUs (AMD EPYC, Intel Xeon)."]}